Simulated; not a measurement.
{"formula": "K2Cd(TeO3)2", "space_group": "R-3m", "property": "Bader charges", "method": {"name": "r²SCAN, with Bader's analysis of the density", "program": "our DFT code", "known_error": "In our tests on over 100 crystals, our DFT code's and VASP's mean charges of an element differed by 0.01 e in the median, and by about 0.3 e at most, in perchlorates, where our DFT code's match a calculation with all the electrons."}, "notes": ["A Bader charge is not an oxidation state: in a salt it's usually smaller, and in an alloy it also counts how the atoms share the space.", "Our own script averages the atoms' charges, and gives any maximum of the density on a bond between two like atoms of a non-metal or metalloid to those atoms.", "The values leave out spin–orbit coupling.", "The remaining notes are on the crystal's structure and ground state.", "The gap in r²SCAN is typically 20 to 30% too narrow, by our tests."], "structure": {"cell": {"a": 5.967, "c": 19.152}, "sites": [["K", "6c", 0, 0, 0.1871], ["Cd", "3a", 0, 0, 0], ["Te", "6c", 0, 0, 0.3702], ["O", "18h", 0.162, 0.838, 0.5871]], "relaxed_in": "r²SCAN", "starting_structure": "a calculated one, made by putting other elements into a structure from the Materials Project or the Crystallography Open Database and relaxing it with the learned potential PET-OMat"}, "values": {"mean_charges_e": {"K": 0.88, "Cd": 1.34, "Te": 2.17, "O": -1.24}, "mean_basin_volumes_Å3": {"K": 19.9, "Cd": 14.4, "Te": 19.8, "O": 17.2}}, "ground_state": {"method": "r²SCAN", "program": "our DFT code", "energy_above_hull_meV_per_atom": 18, "magnetic_order": "none"}, "run_times": {"this_property": ["Our DFT code, r²SCAN single point with Bader charges (11 atoms, 200 k-points): 18 s on 4 vCPUs (Intel Xeon)."]}}